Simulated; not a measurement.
{"formula": "AgInZrS4", "space_group": "Imma", "property": "elastic stiffness", "method": {"name": "r²SCAN, from the stresses under strains of about 1% with the atoms relaxed, at 0 K", "program": "dft", "known_error": "In our tests of r²SCAN on semiconductors and insulators without moments, the bulk modulus was typically 6% from the measured one (167 crystals), and the shear modulus 4%, mostly too high (57)."}, "notes": ["The constants are the independent ones, in Voigt's notation, with x along a and y in the plane of a and b.", "The first three moduli are a polycrystal's, as Hill's means of Reuss's and Voigt's bounds, and they give the sound speeds and the Debye temperature. The hydrostatic bulk modulus is a single crystal's, in the limit of zero pressure. The minimum conductivity is Cahill's estimate of what vibrations alone would carry in the same solid fully disordered, at high temperature, and isn't the crystal's.", "An elastically stable crystal can still have unstable vibrations.", "The remaining notes are on the crystal's structure and ground state.", "r²SCAN puts Cu's and Ag's filled d levels too high, so such a compound's gap is typically 0.6 to 1.1 eV too narrow, and can close."], "structure": {"cell": {"a": 7.541, "b": 7.606, "c": 11.089}, "sites": [["Ag", "4e", 0, 0.25, 0.621], ["In", "4a", 0, 0, 0], ["Zr", "4c", 0.25, 0.25, 0.25], ["S", "8h", 0, 0.0195, 0.2469], ["S", "8i", 0.2334, 0.25, 0.0151]], "relaxed_in": "r²SCAN", "starting_structure": "a calculated one from the Alexandria database"}, "values": {"bulk_modulus_GPa": 71.8, "shear_modulus_GPa": 21.4, "young_modulus_GPa": 58.5, "poisson_ratio": 0.36, "elastically_stable": true, "elastic_constants_GPa": {"C11": 122, "C12": 42.0, "C13": 57.0, "C22": 109, "C23": 64.9, "C33": 88.4, "C44": 28.8, "C55": 28.3, "C66": 10.5}, "density_g_per_cm3": 4.62, "hydrostatic_bulk_modulus_GPa": 71.7, "bulk_modulus_bounds_GPa": [71.7, 71.8], "shear_modulus_bounds_GPa": [19.0, 23.8], "universal_anisotropy_index": 1.3, "bulk_over_shear_modulus": 3.35, "young_moduli_along_x_y_z_GPa": [84.8, 61.1, 40.0], "linear_compressibilities_along_x_y_z_per_TPa": [4.18, 4.34, 5.43], "longitudinal_sound_speed_km_per_s": 4.66, "transverse_sound_speed_km_per_s": 2.16, "mean_sound_speed_km_per_s": 2.43, "debye_temperature_K": 255, "minimum_lattice_thermal_conductivity_W_per_m_K": 0.62}, "ground_state": {"method": "r²SCAN", "program": "dft", "energy_above_hull_meV_per_atom": 17, "magnetic_order": "none"}, "run_times": {"this_property": ["r²SCAN relaxation in a fixed cell for the elastic constants, 7 runs (14 atoms, 180 k-points): from 7 s (1 step) to 28 s (5 steps) on 16 vCPUs (AMD EPYC), summing to 2.5 min.", "r²SCAN single point for the elastic constants (14 atoms, 180 k-points): 17 s on 4 vCPUs (AMD EPYC).", "Together these used 41 vCPU-minutes."]}}